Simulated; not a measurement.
{"formula": "AgCd2AlSe4", "space_group": "I-42m", "property": "large polarons", "method": {"name": "r²SCAN+rVV10, by Fröhlich's model and Feynman's solution of it, from the band masses, the Born charges and the vibrations at Γ, with the response to a field in r²SCAN", "program": "dft", "known_error": "In our tests on six simple semiconductors and halides, the electrons' coupling lay within 20% of the value that follows from measurements in five (listed by Devreese, arXiv:cond-mat/0004497) and was half of it in CuCl (whose measured phonon we took from memory), and holes, edges of d or f bands and compounds of Pb, Bi or Po weren't tested."}, "notes": ["Spin–orbit coupling is left out. Where an edge is made of the levels of Se, other than s levels, it can change that carrier's mass severalfold, and the other values change with the mass.", "Masses are in electron masses, at the polar phonons' energy from each band edge, and α is the Fröhlich coupling. The model leaves out short-range forces, which can trap a carrier whatever its α.", "Here k is in the reciprocal vectors of the cell that is given.", "The remaining notes are on the crystal's structure and ground state.", "r²SCAN+rVV10 puts Cu's and Ag's filled d levels too high, so such a compound's gap is typically 0.6 to 1.1 eV too narrow, and can close."], "caution": "Some of these results are doubtful; see the notes after them.", "structure": {"cell": {"a": 6.05, "c": 11.49}, "sites": [["Ag", "2a", 0, 0, 0], ["Cd", "4d", 0, 0.5, 0.25], ["Al", "2b", 0, 0, 0.5], ["Se", "8i", 0.2317, 0.2317, 0.3837]], "relaxed_in": "r²SCAN+rVV10", "starting_structure": "a calculated one, made by putting other elements into a structure from the Materials Project or the Crystallography Open Database and relaxing it with the learned potential PET-OMat"}, "values": {"electron_frohlich_coupling": 0.437, "electron_polaron_binding_meV": 11, "electron_polaron_mass_m_e": 0.14, "hole_frohlich_coupling": 1.22, "hole_polaron_binding_meV": 31, "hole_polaron_mass_m_e": 1.1, "mean_longitudinal_polar_phonon_meV": 26}, "ground_state": {"method": "r²SCAN+rVV10", "program": "dft", "energy_above_hull_meV_per_atom": 0, "magnetic_order": "none"}, "notes_on_the_results": {"notes": ["ε∞ is 6.30 and ε₀ is 9.29, and 1/ε∞ − 1/ε₀, as a mean over directions, is 0.0512. The longitudinal polar modes that screen most lie between 17 and 46 meV.", "Electrons, at Γ: the conductivity mass is 0.13, and α uses ⟨√m⟩² = 0.13. Summed over the polar modes, α is 0.44, and with a mean phonon of 26 meV the length √(ħ/2mω) is 33.7 Å. The polaron is bound by 11.3 meV, and its mass is 0.14.", "Holes, at Γ: the conductivity mass is 0.83, and α uses ⟨√m⟩² = 0.99. Summed over the polar modes, α is 1.22, and with a mean phonon of 25 meV the length √(ħ/2mω) is 12.3 Å. The polaron is bound by 31.5 meV, and its mass is 1.1. With the band's anisotropy, the coupling adds to the polaron's mass, to first order, as α = 1.80 would in a round band. By direction and band, the masses run from about 0.16 to 2.7 or more, so one mass stands for them only roughly. Another valley at a point near k = (0.53, 0, 0), 0.06 eV further from the gap, is left out.", "Each band within 0.12 eV of an edge is calculated out to 0.4 Å⁻¹ from it, and interpolated smoothly between the calculated directions. The conductivity mass is from the carriers' mean squared speed in those bands, by Boltzmann's weights. Their kT is set to two fifths of the phonons' energy, so that a parabolic band's current would be carried at that energy.", "For the coupling and the range of masses, a band is taken as a parabola in each direction, which understates α and the polaron's mass where it flattens further out. Where it doesn't reach the phonons' energy, the parabola is fitted where it comes nearest to that, and is rough. In the coupling, a split-off band counts by its Boltzmann factor at 300 K, or is left out if it's over 0.04 eV away and flat in some direction. A polaron's mass is the conductivity mass times the factor that Feynman's whole solution gives for the ellipsoid that best fits its band.", "With so narrow a calculated gap, ε∞ and a light band's mass can be far off, and the polarons' values with them."]}, "run_times": {"this_property": ["r²SCAN+rVV10 finite-difference Γ-point phonons with their ground state (8 atoms, 5×5×5 k-mesh): 3.6 min on 16 vCPUs (AMD EPYC).", "r²SCAN DFPT permittivity and Born charges with their ground state (8 atoms, 5×5×5 k-mesh, 10×10×10 k-mesh for the field's response in a reduced basis): 74 s on one H100 GPU.", "r²SCAN+rVV10 single point with band energies, 5 runs (8 atoms, 75 k-points): from 25 s (bands at 11 k-points) to 43 s (bands at 169 k-points) on 4 vCPUs (Intel Xeon), summing to 3.0 min.", "Together these used 69 vCPU-minutes and 74 s of an H100."]}}